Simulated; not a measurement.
{"formula": "Bi(HSeO3)(SeO3)", "space_group": "Cmc2_1", "property": "relaxed structure and formation energy", "method": {"name": "r²SCAN+rVV10", "program": "dft", "known_error": "On layered crystals in our tests, it missed measured formation enthalpies by 0.08 eV per atom and volumes by 1.9% on average. Its competing phases and elements may have used one too. Put on one zero, their energies agreed within 0.13 meV per atom in nine of ten, but about one magnetic run in fifty ended in another state."}, "notes": ["The values with spin–orbit coupling rest on a further run, with no atom moved. All the others leave it out. In our tests on four compounds of Pb, formation energies lay 0.12 eV per atom below measured enthalpies on average without the coupling, and 0.03 below with it.", "The hull is built from a list of measured and predicted phases of these elements, in the same method. Most of those were relaxed by a learned potential and then loosely by DFT, which in a few left the potential's cell as it was.", "Without spin–orbit coupling, which lowers free atoms of Tl, Pb, Bi and Po, the cohesive energy is too high.", "A label such as Se1 counts that element's sites, in the structure's order.", "Without spin–orbit coupling, a wide gap in r²SCAN+rVV10 of an oxide of Bi is typically within about 10% of the measured edge of absorption.", "With spin–orbit coupling a gap in r²SCAN+rVV10 is usually too narrow, so it needn't be nearer the real one than the gap without."], "caution": "Some of these results are doubtful; see the notes after them.", "values": {"formation_energy_eV_per_atom": -1.0, "energy_above_hull_meV_per_atom": 49, "cohesive_energy_eV_per_atom": 3.74, "band_gap_eV": 4.09, "gap_is_direct": false, "least_direct_gap_eV": 4.26, "density_g_per_cm3": 4.69, "volume_Å3_per_atom": 16.42, "magnetic_order": "none", "formation_energy_with_spin_orbit_eV_per_atom": -0.95, "band_gap_with_spin_orbit_eV": 3.59, "least_direct_gap_with_spin_orbit_eV": 3.78, "dimensions_of_bonding": 2, "is_polar": true, "nearest_neighbours_Å": {"H–O": 0.97, "Se–O": 1.68, "Bi–O": 2.18}, "neighbours": {"Bi": "5 O (1 at 2.18, 2 at 2.31 and 2 at 2.38 Å)", "H": "1 O at 0.97 Å, facing 2 Se at 3.54 Å (O–H···Se 120°, beyond van der Waals contact)", "Se1 and Se2": "3 O at 1.68 to 1.80 Å [SeO₃ trigonal pyramid]", "O1, O3 and O4": "1 Se at 1.68 to 1.76 Å and 1 Bi at 2.18 to 2.38 Å (Se–O–Bi 117 to 127°)", "O2": "1 H at 0.97 Å and 1 Se at 1.80 Å"}, "lowest_mixture_of_other_formulas": [{"formula": "Bi2(SeO3)3", "space_group": "P2_1/c", "share_of_atoms": 0.7, "formation_energy_eV_per_atom": -1.105, "structure_is_from": "the Materials Project"}, {"formula": "H2SeO3", "space_group": "P2_12_12_1", "share_of_atoms": 0.3, "formation_energy_eV_per_atom": -0.918, "structure_is_from": "the Materials Project"}], "energy_above_that_mixture_meV_per_atom": 49}, "structure": {"cell": {"a": 5.704, "b": 6.706, "c": 17.17}, "sites": [["Bi", "4a", 0, -0.0634, 0], ["H", "4a", 0, 0.2844, 0.2859], ["Se", "4a", 0, 0.3576, 0.1072], ["Se", "4a", 0, 0.5528, 0.3684], ["O", "4a", 0, 0.2602, 0.0119], ["O", "4a", 0, 0.4268, 0.2756], ["O", "8b", 0.2289, 0.4317, 0.4084], ["O", "8b", 0.2296, 0.4848, 0.5952]], "relaxed_in": "r²SCAN+rVV10", "before_relaxation": {"source": "a calculated one from the Materials Cloud three-dimensional crystals database, as copied in the data set Massive Atomic Diversity", "space_group": "Cmc2_1", "cell": {"a": 5.7, "b": 6.73, "c": 17.357}, "sites": [["Bi", "4a", 0, 0.0197, 0], ["H", "4a", 0, 0.2568, 0.2777], ["Se", "4a", 0, 0.4394, 0.1073], ["Se", "4a", 0, 0.488, 0.377], ["O", "4a", 0, 0.3445, 0.0117], ["O", "4a", 0, 0.4026, 0.278], ["O", "8b", 0.2294, 0.3501, 0.4102], ["O", "8b", 0.2319, 0.4021, 0.5964]]}}, "notes_on_the_results": {"notes": ["DFT reaches this structure both by itself and after a learned potential has taken the relaxation's first steps. No distortion of lower symmetry was looked for, except any that an order of spins or orbitals brings, so the crystal may be unstable against one.", "The crystal's relaxation moved far from the starting structure.", "Through its 5 O, Bi shares corners with 5 Se. Through its 3 O, Se1 shares corners with 3 Bi. Through its 3 O, Se2 shares corners with 2 Bi.", "The strongest bonds, judged by their lengths, form layers, and the shortest contact between those is Se–O at 2.93 Å.", "The formation energy is relative to rhombohedral Bi, H₂ molecules, trigonal Se and O₂ molecules.", "Another structure of this formula, in space group Cc, lies 22 meV per atom below the crystal. That structure has a formation energy of −1.023 eV per atom and 14.4 Å³ per atom, and is listed with 20 atoms in its primitive cell. On its own mesh of k-points, that structure's gap is 4.0 eV in r²SCAN+rVV10.", "No moments survive from a start with parallel spins.", "The band gap is indirect, from a point near k = (0.62, 0, 0) to Γ. The least direct gap lies at Γ. Here k is in the reciprocal axes of the conventional cell."]}, "run_times": {"relaxation_and_ground_state": ["r²SCAN+rVV10 single point, 3 runs (20 atoms): from 17 s (24 k-points) to 31 s (32 k-points, spin-polarised) on 4 vCPUs (AMD EPYC), summing to 77 s.", "r²SCAN+rVV10 relaxation, 4 runs (20 atoms): from 13 s (24 k-points, 3 steps) to 22 s (32 k-points, 11 steps) on 16 vCPUs (AMD EPYC), summing to 72 s.", "r²SCAN+rVV10 single point with band energies (20 atoms, 32 k-points, bands at 58 k-points): 15 s on 16 vCPUs (AMD EPYC).", "r²SCAN+rVV10 single point with band energies (20 atoms, 32 k-points, bands at 11 k-points): 23 s on 4 vCPUs (AMD EPYC).", "r²SCAN+rVV10+SOC single point with band energies, 2 runs (20 atoms, 24 k-points): 29 s (bands at 12 k-points) and 34 s (with a search for the band edges over many further k-points) on 16 vCPUs (AMD EPYC).", "Together these used 47 vCPU-minutes."]}}